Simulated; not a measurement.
{"formula": "NaAlVF6", "space_group": "P-31c", "property": "magnetic ordering temperature, exchange couplings and magnons", "method": {"name": "r²SCAN+U (U = 1 eV on V) fit to collinear orders' energies, with a classical Monte Carlo", "program": "The DFT code and UppASD 6.0.2", "known_error": "On oxides and fluorides with a U it was mostly too low, and came within a quarter of the measured ordering temperature for 7 of 9 in our first test but only 1 of 11 in a second, where it gave 0.1 to 2 times the measured one, and it was far too high for a ferromagnetic iodide."}, "notes": ["These values belong to the calculated collinear order, which may well not be the real one, and another order would have others.", "The couplings are from the energies of collinear orders, with the relaxed crystal held. 11 runs were made, in cells of up to 36 atoms. The k-meshes have 24 to 48 points.", "The model leaves out anisotropy, which can hold a collinear order against a small gain.", "The Curie–Weiss temperature is much rougher than an ordering temperature, and can have the wrong sign where couplings compete.", "A coupling's neighbours are the number of such pairs that an atom of its first site has, on average.", "With the same couplings, quantum spins S would have mean-field and Curie–Weiss temperatures (S + 1)/S times as large as these classical ones.", "With a U the couplings and magnons may still be too strong. Classical spins order too low, which can hide that in the temperature.", "The remaining notes are on the crystal's structure and ground state.", "In our tests on five chlorides and bromides, the gap in r²SCAN with a U was up to 1.5 eV too narrow. We have tested no fluoride, whose gap may be several eV too narrow.", "r²SCAN+U can choose the wrong magnetic order, or give one to a crystal that really has none."], "caution": "Some of these results are doubtful; see the notes after them.", "values": {"neel_temperature_K": null, "mean_field_temperature_K": null, "curie_weiss_temperature_K": -2.2, "model_keeps_the_order": false, "magnon_bandwidth_meV": null, "mean_spins_with_what_they_induce_μB": {"V": 3.0}, "chief_couplings": [{"pair": "V–V", "distance_Å": 5.2, "neighbours": 6, "spins": "67% opposed", "J_meV": -0.08}, {"pair": "V–V", "distance_Å": 5.58, "neighbours": 6, "spins": "67% opposed", "J_meV": -0.02}, {"pair": "V–V", "distance_Å": 7.63, "neighbours": 6, "spins": "parallel", "J_meV": 0.0}, {"pair": "V–V", "distance_Å": 9.4, "neighbours": 2, "spins": "parallel", "J_meV": 0.0}]}, "structure": {"cell": {"a": 5.201, "c": 9.402}, "sites": [["Na", "2b", 0, 0, 0], ["Al", "2c", "1/3", "2/3", 0.25], ["V", "2d", "2/3", "1/3", 0.25], ["F", "12i", 0.0393, 0.3811, 0.1426]], "relaxed_in": "r²SCAN+U (U = 1 eV on V)", "starting_structure": "a calculated one from the Alexandria database"}, "ground_state": {"method": "r²SCAN+U", "program": "dft", "energy_above_hull_meV_per_atom": 16, "magnetic_order": "antiferromagnetic", "kind_of_order_is_decided_in_this_method": false}, "notes_on_the_results": {"notes": ["They are fitted to E = −Σ J e·e over pairs of unit vectors, so a positive J favours parallel spins. There are 4 couplings, out to 9.4 Å, which take in those of longer bonds. The fit has no separate term for 3 bonds within that reach, the shortest at 9.01 Å, so their couplings are either missing or taken in by others. The fit misses the energies by 0.00 meV per spin, where those energies span 0.38 meV per spin.", "All of one atom's couplings add up to: V +0.19 meV. In such a sum each counts as positive where it favours this order. In the model, parallel spins lie 0.38 meV per spin above this order, with the structure held.", "Cooled in UppASD, the model ends in a spiral or canted state, 0.02 meV per spin below this order. That gain is 18.5% of the cooled state's energy. In that state the V–V pairs at 5.20 Å that are parallel in this order have a mean cosine of −0.22, and the V–V pairs at 5.20 Å that are opposed in this order have a mean cosine of −0.62.", "In a classical Monte Carlo (UppASD) the cooled state orders at 0.30 K, against 0.90 K in mean field. Since that state isn't the collinear order that was calculated, neither of its temperatures is given as a value.", "The remaining notes are on the crystal's structure and ground state.", "The magnetic order is undecided, since the lowest states are too close to rank with confidence.", "The gap depends on the order: in r²SCAN+U and on the same k-points, another state, with a net moment of 3.0 μB per formula unit, has a gap that is 0.14 eV narrower."]}, "run_times": {"this_property": ["r²SCAN+U single point, 9 runs (36 atoms, spin-polarised): from 10 s to 29 s (both of those: 48 k-points) on 16 vCPUs (Intel Xeon), summing to 2.7 min.", "r²SCAN+U single point, 2 runs (18 atoms, 48 k-points, spin-polarised): 19 to 25 s each on 4 vCPUs (Intel Xeon).", "UppASD, classical Heisenberg Monte Carlo temperature scan with the model's ground state (4 spins and 40 couplings per cell, supercells of some thousands of spins): 36 s on 16 vCPUs (AMD EPYC).", "Together these used 56 vCPU-minutes."]}}